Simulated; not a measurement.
{"formula": "Ti2O3", "space_group": "R-3c", "property": "the elastic constants, and the bulk, shear and Young's moduli", "method": {"name": "small strains, starting from the crystal as relaxed in r²SCAN", "program": "our DFT code", "run_in": "r²SCAN", "as_run": ["Our DFT code strained the relaxed crystal, in r²SCAN."], "in_general": "The cell is strained slightly along each independent direction, its atoms are relaxed, and the elastic constants are read from the stresses, in the ground state's own method and magnetic order. The moduli are Hill's means for a dense polycrystal at 0 K. They say how a perfect crystal gives at first, and nothing of when it yields or breaks. Our DFT code, VASP or ABINIT gives the forces and stresses, and our own scripts fit the constants to them. Outside our DFT code they also relax the atoms, and they correct VASP's stress for its cutoff."}, "notes": ["Our DFT code strained the relaxed crystal, in r²SCAN."], "structure": {"cell": {"a": 5.097, "c": 13.752}, "sites": [["Ti", "12c", 0, 0, 0.1559], ["O", "18e", 0.3145, 0, 0.25]], "relaxed_in": "r²SCAN", "starting_structure": "a measured one from the Crystallography Open Database"}, "values": {"bulk_modulus_in_GPa": 231, "shear_modulus_in_GPa": 97, "Young's_modulus_in_GPa": 255}, "notes_on_the_results": {"notes": ["Elastic constants in GPa (atoms relaxed under strains of about 2%, x along a and y in the plane of a and b): C₁₁ = 357, C₁₂ = 159, C₁₃ = 183, C₃₃ = 319, C₄₄ = 111, C₁₄ = −5.9.", "A polycrystal, by Hill's mean: bulk modulus 231 GPa, shear modulus 96.7 GPa, Young's modulus 255 GPa, Poisson's ratio 0.32."]}, "run_times": {"this_calculation": ["Our DFT code, r²SCAN relaxation in a fixed cell for the elastic constants, 4 runs (10 atoms, 13×13×13 k-mesh): from 54 s (5 steps) to 2.2 min (6 steps) on 16 vCPUs, summing to 5.7 min."]}}